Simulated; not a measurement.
{"defect": "a vacancy of O", "place": "3.4 Å into the amorphous SiO₂ from interface 1, 4H-SiC(11-20) under nitrided SiO₂", "stack": "nitrided SiO₂ on 4H-SiC(11-20)", "series": ["the O vacancy in a stack of nitrided SiO₂ on 4H-SiC(11-20), by its depth at interface 1, 4H-SiC(11-20) under nitrided SiO₂"], "model": "The clean cell has 251 atoms and is 10.7 × 10.1 Å in the plane. It repeats 15 Å of 4H-SiC and 12 Å of amorphous SiO₂, with no vacuum. In the plane the 4H-SiC has r²SCAN's lattice constant (a = 3.078 Å). The film is one small, fully bonded network of about 2.3 g/cm³, which stands in for the glass. Each face has seven Si–O and one C–Si bonds to the film, with six threefold N atoms in place of C. The cell is one of 48 networks that were annealed by switching bonds under a model of springs, with four H atoms on chosen sorts of site. The learned potential PET-MAD relaxed the lowest, and r²SCAN chose among eight for a low energy, a clean gap, a small field in the channel and a usual density. The cell was aged until 47 anneals and pushes with PET-MAD proposed nothing that r²SCAN put 0.01 eV lower. r²SCAN then relaxed its atoms and its period. A real interface has many local structures, and this is only one.", "method": "Plane-wave PAW DFT in our DFT code, with waves that fade out about a cutoff of 510 eV and end at 561, the one k-point (¼, ¼, ¼) and 0.01 eV of Gaussian smearing. The meta-GGA r²SCAN and the screened hybrid HSE06 each relaxed all the atoms, at a fixed lattice. The learned potential PET-MAD, which knows no charge, relaxed 48 starts near this site and proposed 12 forms. Rough neutral single points, and then the relaxed states' orbitals, suggested which charges could be stable with the Fermi level between about -1.6 and 4.7 eV on HSE06's scale below. No charge past ±4 was tried, nor past ±2 in a cell that differs from the clean one only by an O atom or an added H. r²SCAN relaxed the likeliest forms, and some that were built by rule, with the charge +2, +1, 0, −1 or −2. In each charge that it held, it also relaxed any new form among the lowest two that another learned potential found from those forms and 32 or more distortions. That search had two rounds, whose starts and forms are counted together, repeats included. The second had more and other distortions, and handed up to twice as many forms to r²SCAN. HSE06 relaxed the lowest of them and further starts, with the charge +2, +1 or 0. Each charge's lowest state was then solved again, in every functional, with a free spin and a search for lower electronic states. A charge counts only if it stays at the defect. Its periodic images are removed by this study's own solution of Komsa and Pasquarello's model, with a Gaussian charge and a fitted dipole between layers of calculated permittivity, lined up at the far atoms. As a check, HSE06 relaxed each state again in a cell of twice the area, without that search. A layer's band edges are calculated apart, in the same functional on a k-mesh, and lined up by the potential at its inner atoms. They are the bulk material's, and lack a thin layer's confinement, though a monolayer's are those of the lone sheet. A crystal's have r²SCAN's shift from spin–orbit coupling, which nothing else has, and a glass's lie in the tails of its bands. No energy has vibrations or temperature.", "known_errors": "Against 10 measured levels of dangling bonds at Si and SiC under SiO₂, HSE06 was 0.58 eV off on average (28% of the gap). That failed our check, as it did no better between like cases than predicting no change. On Si its +1/0 levels were on average 0.31 eV too low (28%), and its 0/−1 levels 0.13 eV too high (12%). On SiC those of a C adatom over a second-layer C, which may not be the measured centre, were 2.01 eV too high (62%). On the hollow site, which was tried afterwards, its +1/0 level was 0.43 eV too low (13%), and its 0/−1 level 0.92 eV too high (28%). Against 46 measured levels of main-group defects in bulk crystals, placed in the middle of such stacks' channels, HSE06 gave a value for 43, and was 0.13 eV off on average (7% of the gap). That missed our marks, but beat predicting no change between like cases. Against 24 measured levels of transition metals placed likewise, HSE06 was 0.18 eV off on average (13% of the gap). That passed our check. Against 9 measured levels in insulators, which are less surely assigned, HSE06 gave a value for 7, and was 0.54 eV off on average (8% of the insulator's calculated gap), mostly too low. That missed our marks, but beat predicting no change between like cases. Against 36 measured valence offsets at insulators, HSE06 was 0.73 eV off on average (36% of their size), mostly too low. That missed our marks, but beat predicting no change between like cases. HSE06's isotropic hyperfine couplings were a median of 22% from 9 measured ones. That missed our marks, but beat predicting no change between like cases. A 4×4 k-mesh moved r²SCAN's formation energies of seven defects by up to 0.03 eV (about 1%) in a stack on Si that is 12 Å wide, and a Si vacancy's by 0.18 eV (about 5%) in one of 11 Å. The search for forms had one round unless the method says two, and it can miss a lower one, above all in a glass. After one round, a harder search put some charge over 0.1 eV lower in r²SCAN in 18 of 70 random defects, by 0.55 eV on average (19% of those formation energies) and up to 1.3. After two, a third round did so in 8 of 50 others, by 0.47 eV on average (23% of those formation energies) and up to 1.0. A state with fewer than two unpaired electrons had our DFT code's light search for lower electronic states, and its standard one lowered none of 180 such states. In 139 defects, VASP's r²SCAN levels on the same structures differed by 0.02 eV on average (0.8% of the first layer's HSE06 gap).", "notes": ["The defect may have further levels in its own layer's wider gap, since a charge whose orbital lies in the bands of 4H-SiC can't be kept on it here.", "At a level outside the gap of 4H-SiC, one of the two charges would in time give its carrier to those bands. It stays at the defect here, since this thin cell's gap is wider or its own atoms hold it."], "conventions": "Edges, levels and orbitals count from each functional's own valence edge of 4H-SiC, where that layer comes nearest to the defect. A formation energy has the Fermi level there, and exchanges atoms with O₂ molecules. Atoms keep their numbers in the clean stack. The near atoms' places count from the defect's centre, with z across the layers. Each is at its periodic image nearest that, so a bond may cross the cell's edge. An IAO charge is an atom's charge in our DFT code's intrinsic atomic orbitals. A distortion includes any shift of whole layers against each other, which so small a cell can exaggerate.", "the_site_in_the_clean_stack_in_HSE06": {"atoms": [{"atom": "O234", "bonds_angstrom": ["Si 1.618", "Si 1.627"], "bond_angles_degrees": [140.4], "iao_charge": -0.92}], "distances_between_its_neighbours_angstrom": [3.05]}, "band_edges_eV": {"HSE06": {"4H-SiC": {"valence": 0.0, "conduction": 3.13}, "amorphous SiO₂": {"valence": -2.55, "conduction": 4.92}}, "HISS": {"4H-SiC": {"valence": 0.0, "conduction": 3.67}, "amorphous SiO₂": {"valence": -2.93, "conduction": 5.61}}, "TASK": {"4H-SiC": {"valence": 0.0, "conduction": 2.96}, "amorphous SiO₂": {"valence": -2.38, "conduction": 6.11}}, "r²SCAN": {"4H-SiC": {"valence": 0.0, "conduction": 2.6}, "amorphous SiO₂": {"valence": -2.13, "conduction": 4.23}}, "G₀W₀ from HSE06, in the bulk crystal, on HSE06's scale, with no like correction to the defect's levels": {"known_error": "G₀W₀'s edges aren't shown to be better than the hybrids'. It has no vertex terms or vibrations, its gap of Si is 1.41 eV, or 26% over the 1.12 measured at room temperature, and a start from r²SCAN made seven crystals' gaps 6 to 15% narrower.", "4H-SiC": {"valence": -0.68, "conduction": 3.01}}}, "lowest held charges as the Fermi level rises through the gap of 4H-SiC": {"HSE06": ["0"], "HISS": ["0"], "TASK": ["0"], "r²SCAN": ["0"]}, "charge_transition_levels": [{"charges": "+2/+1", "eV": {"HSE06": 0.19, "HISS": 0.53, "TASK": -0.36, "r²SCAN": -0.34}, "against 4H-SiC": {"in the gap": ["HSE06", "HISS"], "under the valence edge": ["TASK", "r²SCAN"]}, "in_HSE06": {"both_charges_can_be_the_lowest": false, "mass_weighted_distortion_angstrom_root_u": 13.3, "note": "The two charges differ in their bonds, so the distortion and any relaxation energy include that rebonding, which may have a barrier.", "from the edges of 4H-SiC, eV": {"over_valence": 0.19, "under_conduction": 2.94}, "from the edges of amorphous SiO₂, eV": {"over_valence": 2.74, "under_conduction": 4.73}, "at the fixed atoms of charge +2": {"vertical_level_eV": 2.87, "relaxation_energy_eV": 2.68}, "eV in a cell of twice the area": 0.18}}, {"charges": "+2/0", "eV": {"HSE06": -0.36, "HISS": -0.05, "TASK": -0.79, "r²SCAN": -0.78}, "against 4H-SiC": {"under the valence edge": ["HSE06", "HISS", "TASK", "r²SCAN"]}, "in_HSE06": {"both_charges_can_be_the_lowest": true, "mass_weighted_distortion_angstrom_root_u": 16.3, "note": "The two charges differ in their bonds, so the distortion and any relaxation energy include that rebonding, which may have a barrier.", "from the edges of 4H-SiC, eV": {"over_valence": -0.36, "under_conduction": 3.49}, "from the edges of amorphous SiO₂, eV": {"over_valence": 2.19, "under_conduction": 5.28}, "eV in a cell of twice the area": -0.35}}, {"charges": "+1/0", "eV": {"HSE06": -0.91, "HISS": -0.63, "TASK": -1.21, "r²SCAN": -1.23}, "against 4H-SiC": {"under the valence edge": ["HSE06", "HISS", "TASK", "r²SCAN"]}, "in_HSE06": {"both_charges_can_be_the_lowest": false, "mass_weighted_distortion_angstrom_root_u": 3.9, "note": "The two charges differ in their bonds, so the distortion and any relaxation energy include that rebonding, which may have a barrier.", "from the edges of 4H-SiC, eV": {"over_valence": -0.91, "under_conduction": 4.04}, "from the edges of amorphous SiO₂, eV": {"over_valence": 1.64, "under_conduction": 5.83}, "at the fixed atoms of charge +1": {"vertical_level_eV": 1.37, "relaxation_energy_eV": 2.28}, "eV in a cell of twice the area": -0.89}}], "U = E(q+1) + E(q−1) − 2E(q), in eV, by q": {"+1": {"HSE06": -1.1, "HISS": -1.15, "TASK": -0.85, "r²SCAN": -0.89}}, "charge_states": [{"charge": "+2", "formation_energy_eV": {"HSE06": 6.35, "HISS": 6.16, "r²SCAN": 7.38}, "in_HSE06": {"net_spin_moment_mu_B": 0, "atoms": [{"atom": "Si167", "bonds_angstrom": {"O199": 1.587, "O224": 1.614, "O212": 1.627, "O248": 1.811}, "bond_angles_degrees": [86.0, 105.7, 109.0, 112.2, 119.5, 122.8], "iao_charge": 1.83, "iao_charge_in_the_clean_stack": 1.84}, {"atom": "Si186", "bonds_angstrom": {"O230": 1.54, "O247": 1.555, "O231": 1.563}, "bond_angles_degrees": [115.0, 121.1, 123.4], "iao_charge": 1.89, "iao_charge_in_the_clean_stack": 1.85}], "distances_across_the_defect_angstrom": {"Si167–Si186": 4.52}, "new_bonds_angstrom": {"Si167–O248": 1.81}, "largest_move_of_a_host_atom_angstrom": {"within 5 Å": 1.19, "beyond": 0.62}, "localised_orbitals": [{"eV": 2.34, "spin": "both", "filling": 0.0, "share_on_the_near_atoms": 0.79, "largest_shares": {"Si186": 0.36, "O231": 0.1, "O247": 0.09, "O230": 0.09}}, {"eV": 2.99, "spin": "both", "filling": 0.0, "share_on_the_near_atoms": 0.84, "largest_shares": {"Si186": 0.34, "O231": 0.09, "O247": 0.08, "O230": 0.07}}], "included_correction_for_periodic_images_eV": 0.65, "near_atoms_angstrom": {"O224": [-2.09, -0.03, -0.64], "Si167": [-1.98, -0.22, 0.96], "O248": [-0.74, -1.28, 1.74], "Si186": [1.66, 1.25, -1.27], "O231": [0.99, 2.42, -0.49], "O221": [2.03, -0.97, 1.6], "O247": [2.72, 0.44, -0.47], "O199": [-1.91, 1.16, 1.73], "Si181": [0.85, -2.03, 1.79], "O230": [1.2, 0.79, -2.67], "O241": [0.79, -2.97, 0.5], "Si165": [3.33, -0.59, 0.68], "O246": [-0.4, -2.08, -2.84], "O212": [-3.06, -1.35, 1.43], "Si188": [-3.46, 0.67, -1.32], "Si187": [-2.1, -2.45, 2.1], "Si184": [1.57, 3.66, 0.47]}}, "change of HSE06's formation energy in a cell of twice the area, eV": -0.02, "higher_forms_without_the_electronic_search": {"r²SCAN": [{"eV_higher": 0.08, "net_spin_moment_mu_B": 0, "new_bonds_angstrom": {"Si167–O232": 1.81}}, {"eV_higher": 0.31, "net_spin_moment_mu_B": 0}]}}, {"charge": "+1", "formation_energy_eV": {"HSE06": 6.54, "HISS": 6.69, "r²SCAN": 7.05}, "in_HSE06": {"net_spin_moment_mu_B": 1, "atoms": [{"atom": "Si167", "bonds_angstrom": {"O212": 1.589, "O199": 1.595, "O224": 1.598}, "bond_angles_degrees": [109.1, 111.6, 118.8], "iao_charge": 1.58, "iao_charge_in_the_clean_stack": 1.84}, {"atom": "Si186", "bonds_angstrom": {"O231": 1.577, "O247": 1.58, "O230": 1.585}, "bond_angles_degrees": [112.0, 115.6, 119.1], "iao_charge": 1.67, "iao_charge_in_the_clean_stack": 1.85}], "distances_across_the_defect_angstrom": {"Si167–Si186": 3.14}, "largest_move_of_a_host_atom_angstrom": {"within 5 Å": 0.35, "beyond": 0.1}, "hirshfeld_spins": {"Si167": 0.38, "Si186": 0.28, "O224": 0.07}, "hyperfine_couplings_MHz": [{"atom": "Si167", "isotope": "Si-29", "isotropic": -374.8, "principal_values": [-433.9, -345.3, -345.1]}, {"atom": "Si186", "isotope": "Si-29", "isotropic": -213.0, "principal_values": [-247.9, -195.6, -195.4]}, {"atom": "O224", "isotope": "O-17", "isotropic": -85.6, "principal_values": [-105.2, -76.1, -75.6]}, {"atom": "O231", "isotope": "O-17", "isotropic": -51.1, "principal_values": [-67.0, -43.2, -43.0]}], "localised_orbitals": [{"eV": 0.66, "spin": "down", "filling": 0.0, "share_on_the_near_atoms": 0.95, "largest_shares": {"Si167": 0.33, "Si186": 0.28, "O224": 0.07, "O231": 0.06}}, {"eV": 2.7, "spin": "up", "filling": 0.0, "share_on_the_near_atoms": 0.92, "largest_shares": {"Si186": 0.34, "Si167": 0.28, "O230": 0.07, "O212": 0.06}}, {"eV": 3.89, "spin": "down", "filling": 0.0, "share_on_the_near_atoms": 0.61, "largest_shares": {"Si186": 0.19, "Si167": 0.19, "O230": 0.05, "O212": 0.04}}], "included_correction_for_periodic_images_eV": 0.17, "near_atoms_angstrom": {"Si186": [1.09, 0.89, -0.93], "Si167": [-1.61, 0.22, 0.51], "O247": [2.23, 0.11, -0.17], "O224": [-2.16, 0.26, -0.99], "O231": [0.87, 2.34, -0.34], "O212": [-2.14, -1.1, 1.22], "O199": [-1.81, 1.5, 1.44], "O230": [1.0, 0.78, -2.51], "O248": [-0.17, -1.74, 2.65], "O241": [1.02, -3.1, 0.76], "O221": [2.42, -1.36, 2.02], "Si165": [3.27, -0.7, 0.83], "O246": [-0.43, -2.03, -2.84], "Si181": [1.24, -2.43, 2.22], "Si187": [-1.64, -2.29, 2.22], "Si184": [1.51, 3.6, 0.49], "Si188": [-3.61, 0.88, -1.42]}}, "change of HSE06's formation energy in a cell of twice the area, eV": -0.02, "higher_forms_without_the_electronic_search": {"r²SCAN": [{"eV_higher": 0.57, "net_spin_moment_mu_B": 1, "new_bonds_angstrom": {"Si167–O232": 1.83}}, {"eV_higher": 0.71, "net_spin_moment_mu_B": 1, "new_bonds_angstrom": {"Si167–O232": 1.83}}, {"eV_higher": 0.76, "net_spin_moment_mu_B": 1, "new_bonds_angstrom": {"Si167–O248": 1.82}}]}}, {"charge": "0", "formation_energy_eV": {"HSE06": 5.63, "HISS": 6.06, "r²SCAN": 5.82}, "in_HSE06": {"net_spin_moment_mu_B": 0, "atoms": [{"atom": "Si167", "bonds_angstrom": {"O224": 1.622, "O212": 1.631, "O199": 1.644, "Si186": 2.463}, "bond_angles_degrees": [96.8, 102.4, 103.0, 108.8, 113.0, 132.2], "iao_charge": 1.38, "iao_charge_in_the_clean_stack": 1.84}, {"atom": "Si186", "bonds_angstrom": {"O231": 1.613, "O247": 1.628, "O230": 1.662, "Si167": 2.463}, "bond_angles_degrees": [99.8, 105.1, 105.2, 110.9, 115.9, 117.8], "iao_charge": 1.42, "iao_charge_in_the_clean_stack": 1.85}], "distances_across_the_defect_angstrom": {"Si167–Si186": 2.46}, "new_bonds_angstrom": {"Si167–Si186": 2.46}, "largest_move_of_a_host_atom_angstrom": {"within 5 Å": 0.46, "beyond": 0.13}, "included_correction_for_periodic_images_eV": 0.0, "near_atoms_angstrom": {"Si186": [0.82, 0.81, -0.76], "Si167": [-1.33, 0.28, 0.31], "O247": [2.13, 0.09, -0.11], "O212": [-1.86, -1.03, 1.12], "O224": [-2.22, 0.24, -1.04], "O231": [0.96, 2.36, -0.36], "O199": [-1.74, 1.52, 1.31], "O230": [0.89, 0.78, -2.42], "O248": [-0.09, -1.79, 2.75], "O241": [1.05, -3.1, 0.78], "Si165": [3.22, -0.67, 0.82], "Si187": [-1.55, -2.21, 2.17], "O221": [2.48, -1.39, 2.06], "O246": [-0.45, -2.03, -2.84], "Si181": [1.31, -2.45, 2.25], "Si184": [1.53, 3.6, 0.47], "Si188": [-3.63, 0.88, -1.42]}}, "change of HSE06's formation energy in a cell of twice the area, eV": 0.0}], "to_add_to_HSE06's_formation_energies_eV": {"with O from amorphous SiO₂ that is in equilibrium with the element Si": -4.29}, "charges_tried_and_not_held": {"r²SCAN": {"−1": "an electron lay in the stack's own empty states, wholly or in part", "−2": "an electron lay in the stack's own empty states, wholly or in part"}}, "agreement_of_the_functionals": {"formation_energies_of_one_sign": "3 of 3"}, "run_times": ["r²SCAN relaxation in our DFT code, 16 runs (250 to 251 atoms): 35 to 1,093 s each on 16 vCPUs (AMD EPYC, AMD EPYC 9755, Intel Xeon, Intel Xeon 6975P-C).", "search of the defect's forms with the learned potential PET-MAD, 2 runs (250 atoms): 323 to 407 s each on 16 vCPUs (AMD EPYC).", "r²SCAN single point with a search for lower states in our DFT code, 5 runs (250 to 251 atoms): 72 to 145 s each on 16 vCPUs (AMD EPYC).", "r²SCAN rough single points on the proposed forms in our DFT code, 2 runs (250 atoms): 52 to 92 s each on 16 vCPUs (Intel Xeon).", "relaxations with a learned potential, and not DFT, 6 runs (250 atoms): 4 to 16 s each on one shared H100.", "HSE06 relaxation in our DFT code, 4 runs (250 to 251 atoms): 143 to 388 s each on 16 vCPUs (AMD EPYC).", "HSE06 single point with a search for lower states in our DFT code (251 atoms): 25 s on one H200.", "HSE06 single point with a search for lower states in our DFT code, 3 runs (250 atoms): 697 to 1,359 s each on 16 vCPUs (AMD EPYC, Intel Xeon).", "HISS single point with a search for lower states in our DFT code, 3 runs (250 atoms): 40 to 50 s each on one H100.", "HISS single point with a search for lower states in our DFT code (251 atoms): 45 s on one H200.", "TASK single point with a search for lower states in our DFT code, 3 runs (250 atoms): 10 to 13 s each on one H100.", "TASK single point with a search for lower states in our DFT code (251 atoms): 71 s on 16 vCPUs (AMD EPYC).", "HSE06 single point with a search for lower states in our DFT code, 2 runs (250 atoms): 30 to 36 s each on one H100.", "r²SCAN relaxation in our DFT code (251 atoms): 10 s on one H100.", "HSE06 relaxation in our DFT code (502 atoms): 31 s on one H200.", "HSE06 relaxation in our DFT code, 3 runs (501 atoms): 28 to 50 s each on one H100."]}